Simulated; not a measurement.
{"formula": "Sr2BN2I", "space_group": "P2_1/m", "property": "large polarons", "method": {"name": "r²SCAN, by Fröhlich's model and Feynman's solution of it, from the band masses, the Born charges and the vibrations at Γ", "program": "dft", "known_error": "In our tests on six simple semiconductors and halides, the electrons' coupling lay within 20% of the value that follows from measurements in five (listed by Devreese, arXiv:cond-mat/0004497) and was half of it in CuCl (whose measured phonon we took from memory), and holes, edges of d or f bands and compounds of Pb, Bi or Po weren't tested."}, "notes": ["Spin–orbit coupling is left out. Where an edge is made of the levels of I, other than s levels, it can change that carrier's mass severalfold, and the other values change with the mass.", "Masses are in electron masses, at the polar phonons' energy from each band edge, and α is the Fröhlich coupling. The model leaves out short-range forces, which can trap a carrier whatever its α.", "Here k is in the reciprocal vectors of the cell that is given.", "The remaining notes are on the crystal's structure and ground state.", "The gap in r²SCAN is typically 20 to 30% too narrow, by our tests."], "values": {"electron_frohlich_coupling": 2.05, "electron_polaron_binding_meV": 64, "electron_polaron_mass_m_e": 0.54, "hole_frohlich_coupling": 7.33, "hole_polaron_binding_meV": null, "hole_polaron_mass_m_e": null, "mean_longitudinal_polar_phonon_meV": 31}, "structure": {"cell": {"a": 10.323, "b": 4.225, "c": 13.294, "beta": 91.24}, "sites": [["Sr", "2e", 0.0756, 0.25, 0.4038], ["Sr", "2e", 0.1944, 0.25, 0.8842], ["Sr", "2e", 0.6044, 0.25, 0.3259], ["Sr", "2e", 0.6483, 0.25, 0.8699], ["B", "2e", 0.1613, 0.25, 0.6474], ["B", "2e", 0.5836, 0.25, 0.1043], ["N", "2e", 0.053, 0.25, 0.5904], ["N", "2e", 0.2694, 0.25, 0.7056], ["N", "2e", 0.4776, 0.25, 0.1606], ["N", "2e", 0.6955, 0.25, 0.0549], ["I", "2e", 0.0792, 0.25, 0.1419], ["I", "2e", 0.6529, 0.25, 0.5966]], "relaxed_in": "r²SCAN", "starting_structure": "a measured one from the Crystallography Open Database"}, "ground_state": {"method": "r²SCAN", "program": "dft", "energy_above_hull_meV_per_atom": 0, "magnetic_order": "none"}, "notes_on_the_results": {"notes": ["ε∞ is 3.56 and ε₀ is 7.63, and 1/ε∞ − 1/ε₀, as a mean over directions, is 0.149. The longitudinal polar modes that screen most lie between 8 and 47 meV. One mean stands for them only roughly.", "Electrons, at Γ: the conductivity mass is 0.37, and α uses ⟨√m⟩² = 0.36. Summed over the polar modes, α is 2.05, and with a mean phonon of 31 meV the length √(ħ/2mω) is 18.5 Å. The polaron is bound by 64.5 meV, and its mass is 0.54.", "Holes, at the zone-boundary point k = (0.5, 0.5, −0.5): the conductivity mass is 5.6, and α uses ⟨√m⟩² = 4.7, over 2 bands. Summed over the polar modes, α is 7.33, and with a mean phonon of 31 meV the length √(ħ/2mω) is 5.1 Å. The polaron is bound by 265 meV, and its mass is 130. With the band's anisotropy, the coupling adds to the polaron's mass, to first order, as α = 8.10 would in a round band. The bands' mixing, which is left out, would make the polaron heavier. By direction and band, the masses run from about 2.4 to 13 or more, so one mass stands for them only roughly. The polaron's binding and mass count as no value, since so strongly coupled a carrier may well trap itself and hop, which a large polaron's model doesn't describe. Another valley at the zone-boundary point k = (0.5, 0, −0.5), 0.08 eV further from the gap, is left out.", "Each band within 0.12 eV of an edge is calculated out to 0.4 Å⁻¹ from it, and interpolated smoothly between the calculated directions. The conductivity mass is from the carriers' mean squared speed in those bands, by Boltzmann's weights. Their kT is set to two fifths of the phonons' energy, so that a parabolic band's current would be carried at that energy.", "For the coupling and the range of masses, a band is taken as a parabola in each direction, which understates α and the polaron's mass where it flattens further out. Where it doesn't reach the phonons' energy, the parabola is fitted where it comes nearest to that, and is rough. In the coupling, a split-off band counts by its Boltzmann factor at 300 K, or is left out if it's over 0.04 eV away and flat in some direction. A polaron's mass is the conductivity mass times the factor that Feynman's whole solution gives for the ellipsoid that best fits its band."]}, "run_times": {"this_property": ["r²SCAN DFPT Γ-point phonons, permittivity and Born charges with their ground state (24 atoms, 20 k-points, further k-points of its own for the field's response): 1.8 min on 16 vCPUs (AMD EPYC).", "r²SCAN single point with band energies, 5 runs (24 atoms, 20 k-points): from 10 s (bands at 15 k-points) to 31 s (bands at 105 k-points) on 16 vCPUs (AMD EPYC), summing to 95 s.", "Together these used 54 vCPU-minutes."]}}